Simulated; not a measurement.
{"formula": "Sc3RhS6", "space_group": "R-3", "property": "large polarons", "method": {"name": "r²SCAN, by Fröhlich's model and Feynman's solution of it, from the band masses, the Born charges and the vibrations at Γ", "program": "dft", "known_error": "In our tests on six simple semiconductors and halides, the electrons' coupling lay within 20% of the value that follows from measurements in five (listed by Devreese, arXiv:cond-mat/0004497) and was half of it in CuCl (whose measured phonon we took from memory), and holes, edges of d or f bands and compounds of Pb, Bi or Po weren't tested."}, "notes": ["Masses are in electron masses, at the polar phonons' energy from each band edge, and α is the Fröhlich coupling. The model leaves out short-range forces, which can trap a carrier whatever its α.", "Here k is in the reciprocal vectors of the cell that is given."], "caution": "Some of these results are doubtful; see the notes after them.", "values": {"electron_frohlich_coupling": 0.743, "electron_polaron_binding_meV": 31, "electron_polaron_mass_m_e": 1.1, "hole_frohlich_coupling": null, "hole_polaron_binding_meV": null, "hole_polaron_mass_m_e": null, "mean_longitudinal_polar_phonon_meV": 41}, "structure": {"cell": {"a": 6.384, "c": 16.825}, "sites": [["Sc", "3a", 0, 0, 0], ["Sc", "6c", 0, 0, 0.3183], ["Rh", "3b", 0, 0, 0.5], ["S", "18f", 0.0146, 0.3164, 0.582]], "relaxed_in": "r²SCAN", "starting_structure": "a calculated one from the Alexandria database"}, "ground_state": {"method": "r²SCAN", "program": "dft", "energy_above_hull_meV_per_atom": 94, "magnetic_order": "none"}, "notes_on_the_results": {"notes": ["ε∞ is 11.18 and ε₀ is 20.1, and 1/ε∞ − 1/ε₀, as a mean over directions, is 0.0397. The longitudinal polar modes that screen most lie between 26 and 47 meV.", "Electrons, at the zone-boundary point k = (0, 0.5, 1): the conductivity mass is 0.98, and α uses ⟨√m⟩² = 1.1. Summed over the polar modes, α is 0.74, and with a mean phonon of 41 meV the length √(ħ/2mω) is 9.3 Å. The polaron is bound by 31.0 meV, and its mass is 1.1. With the band's anisotropy, the coupling is taken to add to the polaron's mass as α = 0.83 would in a round band. By direction and band, the masses run from about 0.71 to 2.6 or more, so one mass stands for them only roughly.", "Holes, at Γ: the conductivity mass is 0.56, and α uses ⟨√m⟩² = 0.57. Summed over the polar modes, α is 0.55, and with a mean phonon of 41 meV the length √(ħ/2mω) is 12.7 Å. The polaron is bound by 22.9 meV, and its mass is 0.61. None of these numbers for the holes counts as a value, since in r²SCAN another valley at a point near k = (0.32, −0.16, 0.66), or a flat stretch of the band, lies within 0.05 eV of their edge, and the model leaves that out.", "With so narrow a calculated gap, ε∞ and a light band's mass can be far off, and the polarons' values with them.", "The remaining notes are on the crystal's structure and ground state.", "At its size, the gap in r²SCAN is typically 20 to 40% too narrow, by our tests, and can be under half the real one."]}, "run_times": {"this_property": ["r²SCAN DFPT Γ-point phonons, permittivity and Born charges with their ground state (10 atoms, 5×5×5 k-mesh, further k-points of its own for the field's response): 58 s on 16 vCPUs (Intel Xeon).", "r²SCAN single point with band energies (10 atoms, 5×5×5 k-mesh, bands at 189 k-points): 8 s on 16 vCPUs (Intel Xeon).", "r²SCAN single point with band energies, 4 runs (10 atoms, 5×5×5 k-mesh): from 6 s (bands at 15 k-points) to 18 s (bands at 77 k-points) on 4 vCPUs (Intel Xeon), summing to 38 s.", "Together these used 20 vCPU-minutes."]}}